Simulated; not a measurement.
{"material": "amorphous Al₁O₁.₀₉N₀.₂₇ on Si₃Ge", "family": "amorphous insulators on silicon, germanium and other cubic channels", "design": {"channel": "Si3Ge", "host": "Al", "guest": null, "share": 0.3, "nitrogen": 0.2}, "what": "one periodic stack of amorphous Al₁O₁.₀₉N₀.₂₇ and Si₃Ge(001), with two interfaces", "formula": "Al62Ge24N20O79Si64", "method": "A stack is periodic, with two abrupt interfaces on Si₃Ge(001), and has no native oxide, interlayer, hydrogen or fixed charge. The insulator has just enough extra anions to take the electrons of the faces' cut bonds. The channel is an unstrained, ordered cell of eight atoms, and not a random alloy. The insulator was melted and quenched between the faces by the learned potential PET-MAD, with every mass set to 25 u, under restraints that keep the channel whole, its back bonds free of anions, the anions apart and the film unpolarised. Then r²SCAN relaxed it for up to about eight steps at one k-point, with the channel's inner planes held, and lined up the two sides by the potentials at their atoms. The insulator's edges are medians over 6 cells of the glass alone, which PET-MAD quenched and r²SCAN relaxed. They are from PBE0 with 1/ε∞ of exact exchange, in one snapshot of PET-MAD's zero-point and 300 K vibrations. The channel's edges are HSE06's at r²SCAN's lattice, with the valence edge raised as spin–orbit coupling raises r²SCAN's. The code is our DFT code, but for the channel's lattice and spin–orbit shift and the glass's ε∞, which are VASP's.", "check_against_measurements": {"summary": "This method failed its check, against internal photoemission from one group on 12 channels and photoemission from seven groups on silicon. Between channels, a change in the insulator's conduction edge over the channel's valence edge was 0.68 eV off (root mean square), where 0.5 was allowed and predicting no change gives 0.70. A change of insulator was 0.69 eV off for electrons, against 0.64, and 0.87 for holes, against 0.92. Without silica, both were about twice as far off as predicting no change. Against internal photoemission, the conduction edges of insulators other than silica lay 0.5 eV too low on silicon, on average, and 0.5 eV too high on germanium. Barriers for holes were 0.7 eV too high on average, and Al₂O₃'s and HfO₂'s on silicon 0.9 to 2.3 eV too high. Nine of the alloy channels weren't compared, SiGe among them. The channel's gap, which the barrier for electrons subtracts, is unchecked, as are the density, the permittivity and the bonds.", "properties": {}}, "caveats": ["The potential feels no long-range field, and it sets where the ions near the interface end up, and so the interface's dipole. Melting eight pairs again in r²SCAN moved their mean barriers by up to 0.7 eV, and the standard errors leave that out.", "A stack has a gap if r²SCAN gives it over 0.3 eV at its one k-point. The others are averaged in, and the mean is unsound if they are the majority.", "By our own rule, a cell is partly crystallised if its cations' strongest Bragg peak is over half a perfect crystal's. Glassy ones have 0.15 to 0.4 of it, and some lie between.", "The hybrid's gaps of these glasses can miss those of real films by about 2 eV either way. Silica's is 9.9 eV against a measured 8.9 (Afanas'ev and Stesmans, 2000)."], "against_photoemission": "This very pair wasn't compared. In the check's Al₂O₃ on Si, the insulator's conduction edge over the channel's valence edge is 1.37 eV below the median of 4 series of measurements (whose values span 0.6 eV), and the barrier for holes is 1.87 eV above the median of 6 series of measurements (whose values span 1.0 eV). Nitrogen moves the valence edge, and this design may miss by another amount.", "this_stack": {"electron_barrier_ev": null, "hole_barrier_ev": null, "r2scan_gap_at_one_k_point_ev": 0.035}, "mean_of_all_stacks": {"electron_barrier_ev": null, "hole_barrier_ev": null, "percent_with_a_gap": 70.0}, "partly_crystallised": false, "strongest_bragg_peak_of_the_cations": 0.168, "mean_atom_of_the_channel_faces": {"bonds_to_insulator_anions": 1.875, "bonds_to_insulator_cations": 0.25, "bonds_along_the_face": 0.125, "share_with_under_four_bonds": 0.0}, "largest_force_left_ev_angstrom": 0.069, "quench_ps": 13.8, "structure_from_learned_potential": {"lattice_angstrom": [[10.99, 0.0, 0.0], [0.0, 10.99, 0.0], [0.0, 0.0, 32.397]], "sites_fractional": [["Si", 0.9904, 0.0022, 0.4209], ["Si", 0.2869, 0.2693, 0.4265], ["Si", 0.0452, 0.5523, 0.4275], ["Si", 0.2527, 0.7573, 0.4192], ["Si", 0.4577, 0.9487, 0.436], ["Si", 0.7512, 0.2645, 0.4268], ["Si", 0.4708, 0.4934, 0.4253], ["Si", 0.7705, 0.775, 0.426], ["Ge", 0.1293, 0.3777, 0.3882], ["Si", 0.3886, 0.1194, 0.3873], ["Ge", 0.1299, 0.8868, 0.3796], ["Si", 0.3733, 0.6281, 0.3793], ["Ge", 0.6256, 0.3902, 0.3848], ["Si", 0.869, 0.1357, 0.3821], ["Ge", 0.6141, 0.8728, 0.387], ["Si", 0.8852, 0.6345, 0.3851], ["Si", 0.0015, 0.2556, 0.3415], ["Ge", 0.2595, 0.0128, 0.339], ["Si", 0.002, 0.7546, 0.3393], ["Ge", 0.2483, 0.4988, 0.339], ["Si", 0.5063, 0.2497, 0.342], ["Ge", 0.7449, 0.9998, 0.341], ["Si", 0.5022, 0.7493, 0.3393], ["Ge", 0.7565, 0.5085, 0.3409], ["Si", 0.1236, 0.1264, 0.2968], ["Si", 0.3764, 0.3736, 0.2968], ["Si", 0.1236, 0.6264, 0.2968], ["Si", 0.3764, 0.8736, 0.2968], ["Si", 0.6236, 0.1264, 0.2968], ["Si", 0.8764, 0.3736, 0.2968], ["Si", 0.6236, 0.6264, 0.2968], ["Si", 0.8764, 0.8736, 0.2968], ["Si", 0.9986, 0.0014, 0.2554], ["Si", 0.2514, 0.2486, 0.2554], ["Si", 0.9986, 0.5014, 0.2554], ["Si", 0.2514, 0.7486, 0.2554], ["Si", 0.4986, 0.0014, 0.2554], ["Si", 0.7514, 0.2486, 0.2554], ["Si", 0.4986, 0.5014, 0.2554], ["Si", 0.7514, 0.7486, 0.2554], ["Ge", 0.1236, 0.3736, 0.213], ["Si", 0.3764, 0.1264, 0.213], ["Ge", 0.1236, 0.8736, 0.213], ["Si", 0.3764, 0.6264, 0.213], ["Ge", 0.6236, 0.3736, 0.213], ["Si", 0.8764, 0.1264, 0.213], ["Ge", 0.6236, 0.8736, 0.213], ["Si", 0.8764, 0.6264, 0.213], ["Si", 0.9986, 0.2486, 0.1696], ["Ge", 0.2514, 0.0014, 0.1696], ["Si", 0.9986, 0.7486, 0.1696], ["Ge", 0.2514, 0.5014, 0.1696], ["Si", 0.4986, 0.2486, 0.1696], ["Ge", 0.7514, 0.0014, 0.1696], ["Si", 0.4986, 0.7486, 0.1696], ["Ge", 0.7514, 0.5014, 0.1696], ["Si", 0.1236, 0.1264, 0.1272], ["Si", 0.3764, 0.3736, 0.1272], ["Si", 0.1236, 0.6264, 0.1272], ["Si", 0.3764, 0.8736, 0.1272], ["Si", 0.6236, 0.1264, 0.1272], ["Si", 0.8764, 0.3736, 0.1272], ["Si", 0.6236, 0.6264, 0.1272], ["Si", 0.8764, 0.8736, 0.1272], ["Si", 0.9999, 0.9964, 0.0858], ["Si", 0.2452, 0.2581, 0.0858], ["Si", 0.9952, 0.5033, 0.0823], ["Si", 0.2507, 0.7513, 0.086], ["Si", 0.4987, 0.9977, 0.0859], ["Si", 0.7534, 0.2508, 0.0844], ["Si", 0.5003, 0.4956, 0.0861], ["Si", 0.7483, 0.7553, 0.0846], ["Ge", 0.1141, 0.3671, 0.0369], ["Si", 0.3763, 0.1328, 0.049], ["Ge", 0.1287, 0.8759, 0.0422], ["Si", 0.3763, 0.6254, 0.0466], ["Ge", 0.6204, 0.3708, 0.041], ["Si", 0.8841, 0.1253, 0.0432], ["Ge", 0.6126, 0.868, 0.0397], ["Si", 0.8835, 0.6496, 0.0411], ["Si", 0.0478, 0.1811, 0.9969], ["Ge", 0.2294, 0.0385, 0.0048], ["Si", 0.0198, 0.7674, 0.9899], ["Ge", 0.2305, 0.5292, 0.0009], ["Si", 0.5001, 0.2289, 0.9992], ["Ge", 0.7215, 0.0317, 0.0034], ["Si", 0.5037, 0.7145, 0.9968], ["Ge", 0.7378, 0.5281, 0.0042], ["O", 0.0381, 0.4266, 0.92], ["O", 0.0011, 0.5313, 0.4788], ["O", 0.2462, 0.2045, 0.4692], ["Al", 0.8968, 0.4234, 0.504], ["O", 0.2537, 0.7376, 0.8089], ["O", 0.8194, 0.4818, 0.9617], ["O", 0.5237, 0.9996, 0.4775], ["Al", 0.0811, 0.687, 0.4951], ["O", 0.7852, 0.6392, 0.7828], ["Al", 0.3392, 0.1485, 0.9287], ["O", 0.6821, 0.91, 0.5754], ["O", 0.0427, 0.2291, 0.6164], ["O", 0.7594, 0.435, 0.8827], ["Al", 0.7031, 0.5513, 0.6849], ["Al", 0.5925, 0.5193, 0.8695], ["Al", 0.3953, 0.887, 0.9342], ["O", 0.23, 0.4617, 0.7785], ["O", 0.9048, 0.012, 0.8802], ["Al", 0.7428, 0.286, 0.6444], ["O", 0.1487, 0.1395, 0.5485], ["O", 0.6149, 0.6225, 0.9845], ["Al", 0.2944, 0.8024, 0.7099], ["Al", 0.4389, 0.546, 0.719], ["Al", 0.6732, 0.5304, 0.7751], ["Al", 0.9984, 0.841, 0.5686], ["Al", 0.5816, 0.777, 0.5648], ["O", 0.7848, 0.7848, 0.8894], ["Al", 0.886, 0.4956, 0.9141], ["Al", 0.1626, 0.3462, 0.7516], ["O", 0.3426, 0.059, 0.6059], ["N", 0.1391, 0.6715, 0.4421], ["Al", 0.9268, 0.0169, 0.9347], ["N", 0.4083, 0.27, 0.9612], ["O", 0.5458, 0.7795, 0.6189], ["Al", 0.2469, 0.5319, 0.674], ["O", 0.7303, 0.3744, 0.5946], ["O", 0.1935, 0.61, 0.6291], ["Al", 0.8908, 0.3955, 0.7313], ["Al", 0.2323, 0.0131, 0.573], ["Al", 0.8618, 0.1529, 0.6992], ["O", 0.7064, 0.1623, 0.6817], ["O", 0.2684, 0.21, 0.7561], ["Al", 0.1487, 0.7689, 0.6306], ["Al", 0.1829, 0.0891, 0.4964], ["O", 0.2362, 0.2629, 0.9056], ["Al", 0.9921, 0.9646, 0.8355], ["Al", 0.4499, 0.9913, 0.8557], ["O", 0.5494, 0.6719, 0.8862], ["Al", 0.4191, 0.2372, 0.7373], ["Al", 0.636, 0.0985, 0.4946], ["O", 0.6758, 0.6378, 0.5523], ["Al", 0.3903, 0.6206, 0.9161], ["N", 0.2979, 0.008, 0.955], ["Al", 0.969, 0.2148, 0.8081], ["O", 0.7719, 0.6038, 0.6357], ["Al", 0.6599, 0.8969, 0.6306], ["O", 0.4597, 0.1039, 0.8949], ["O", 0.007, 0.7017, 0.5985], ["N", 0.5986, 0.609, 0.726], ["Al", 0.6147, 0.0722, 0.9263], ["O", 0.1356, 0.4235, 0.5678], ["O", 0.9219, 0.9812, 0.5816], ["Al", 0.9444, 0.0965, 0.6195], ["Al", 0.2185, 0.0579, 0.7775], ["N", 0.3458, 0.8442, 0.4514], ["Al", 0.9384, 0.7836, 0.8992], ["O", 0.6487, 0.2042, 0.4558], ["Al", 0.4917, 0.3568, 0.6686], ["O", 0.6555, 0.9196, 0.7359], ["Al", 0.9274, 0.6314, 0.653], ["Al", 0.5661, 0.7776, 0.7396], ["Al", 0.7085, 0.2238, 0.7701], ["O", 0.1551, 0.3985, 0.6896], ["N", 0.8015, 0.0446, 0.507], ["O", 0.8667, 0.5666, 0.706], ["O", 0.3515, 0.0074, 0.8129], ["O", 0.7964, 0.1512, 0.6087], ["O", 0.9898, 0.492, 0.6334], ["O", 0.5589, 0.9121, 0.9265], ["O", 0.9771, 0.6287, 0.9041], ["N", 0.0017, 0.3151, 0.7627], ["O", 0.1058, 0.644, 0.9773], ["Al", 0.6045, 0.5187, 0.5077], ["O", 0.4582, 0.8049, 0.7005], ["Al", 0.3251, 0.8156, 0.5092], ["O", 0.7736, 0.0071, 0.9517], ["O", 0.8917, 0.8392, 0.7353], ["O", 0.5177, 0.5605, 0.4663], ["O", 0.4554, 0.4712, 0.898], ["O", 0.3766, 0.3831, 0.438], ["O", 0.0615, 0.8362, 0.8616], ["Al", 0.7966, 0.9424, 0.7621], ["O", 0.6308, 0.1544, 0.547], ["O", 0.957, 0.2812, 0.5285], ["O", 0.8108, 0.0982, 0.7461], ["Al", 0.4391, 0.8593, 0.6503], ["N", 0.9488, 0.7795, 0.5187], ["O", 0.5255, 0.264, 0.6182], ["O", 0.6484, 0.4059, 0.6697], ["N", 0.2556, 0.9222, 0.745], ["N", 0.4064, 0.7377, 0.958], ["O", 0.1371, 0.8939, 0.5928], ["O", 0.0226, 0.7635, 0.6698], ["O", 0.26, 0.9661, 0.5207], ["Al", 0.0688, 0.2725, 0.9069], ["O", 0.3496, 0.8729, 0.8795], ["Al", 0.2178, 0.7822, 0.8599], ["O", 0.0491, 0.6442, 0.764], ["O", 0.789, 0.8565, 0.656], ["Al", 0.0816, 0.2786, 0.5645], ["Al", 0.2003, 0.6153, 0.7714], ["Al", 0.6002, 0.2986, 0.5705], ["Al", 0.4527, 0.1258, 0.6359], ["Al", 0.8142, 0.6545, 0.514], ["O", 0.8391, 0.9393, 0.813], ["O", 0.9519, 0.0402, 0.6722], ["Al", 0.6067, 0.0552, 0.7066], ["N", 0.0738, 0.0793, 0.8066], ["O", 0.7418, 0.3813, 0.7545], ["N", 0.2871, 0.6328, 0.72], ["N", 0.7871, 0.1945, 0.8181], ["O", 0.4893, 0.7927, 0.7851], ["Al", 0.0802, 0.5507, 0.5917], ["O", 0.2365, 0.6559, 0.8921], ["O", 0.6129, 0.9514, 0.852], ["Al", 0.1254, 0.5714, 0.9235], ["O", 0.5628, 0.1603, 0.7502], ["N", 0.0099, 0.1635, 0.9467], ["N", 0.6017, 0.1276, 0.981], ["Al", 0.7614, 0.0513, 0.5645], ["Al", 0.3488, 0.3785, 0.9258], ["O", 0.4621, 0.3883, 0.7297], ["O", 0.2793, 0.8313, 0.6549], ["O", 0.887, 0.8974, 0.4367], ["O", 0.5483, 0.4079, 0.5383], ["O", 0.5935, 0.4882, 0.8181], ["Al", 0.7588, 0.0433, 0.8499], ["O", 0.8941, 0.5338, 0.5517], ["O", 0.9638, 0.2709, 0.8638], ["Al", 0.7659, 0.5287, 0.5868], ["O", 0.0339, 0.0699, 0.4694], ["Al", 0.9195, 0.8809, 0.6835], ["O", 0.4551, 0.7876, 0.5365], ["Al", 0.7934, 0.2796, 0.8673], ["Al", 0.9054, 0.6785, 0.7525], ["Al", 0.0322, 0.3506, 0.656], ["O", 0.7097, 0.1568, 0.8915], ["Al", 0.6325, 0.8133, 0.8878], ["O", 0.2037, 0.72, 0.5256], ["Al", 0.8446, 0.8874, 0.4909], ["N", 0.8898, 0.3068, 0.6804], ["N", 0.9807, 0.8568, 0.9503], ["Al", 0.9111, 0.166, 0.4919], ["N", 0.2722, 0.5072, 0.948], ["O", 0.7594, 0.5052, 0.4926], ["Al", 0.348, 0.8584, 0.7872], ["N", 0.7409, 0.7604, 0.4768], ["N", 0.5427, 0.9964, 0.6562], ["O", 0.8636, 0.2984, 0.4618], ["O", 0.4014, 0.4902, 0.6646], ["O", 0.423, 0.2092, 0.6826]]}, "structure_after_r2scan": {"lattice_angstrom": [[10.99, 0.0, 0.0], [0.0, 10.99, 0.0], [0.0, 0.0, 32.397]], "sites_fractional": [["Si", 0.9874, 0.9967, 0.4198], ["Si", 0.286, 0.2651, 0.425], ["Si", 0.0446, 0.5465, 0.4263], ["Si", 0.2517, 0.7532, 0.4176], ["Si", 0.459, 0.9471, 0.4338], ["Si", 0.7516, 0.2579, 0.426], ["Si", 0.4711, 0.4887, 0.4248], ["Si", 0.7707, 0.7691, 0.4254], ["Ge", 0.1276, 0.3733, 0.3877], ["Si", 0.3889, 0.1164, 0.3863], ["Ge", 0.1289, 0.8858, 0.3787], ["Si", 0.3745, 0.6239, 0.3789], ["Ge", 0.6276, 0.3871, 0.3849], ["Si", 0.8687, 0.1323, 0.3812], ["Ge", 0.6149, 0.868, 0.3863], ["Si", 0.8851, 0.6305, 0.3844], ["Si", 0.0007, 0.2534, 0.3408], ["Ge", 0.2595, 0.0119, 0.3384], ["Si", 0.0007, 0.7533, 0.339], ["Ge", 0.2473, 0.497, 0.3388], ["Si", 0.5061, 0.2484, 0.3419], ["Ge", 0.7441, 0.9974, 0.3406], ["Si", 0.5006, 0.747, 0.3388], ["Ge", 0.756, 0.5072, 0.3402], ["Si", 0.1236, 0.1264, 0.2968], ["Si", 0.3764, 0.3736, 0.2968], ["Si", 0.1236, 0.6264, 0.2968], ["Si", 0.3764, 0.8736, 0.2968], ["Si", 0.6236, 0.1264, 0.2968], ["Si", 0.8764, 0.3736, 0.2968], ["Si", 0.6236, 0.6264, 0.2968], ["Si", 0.8764, 0.8736, 0.2968], ["Si", 0.9986, 0.0014, 0.2554], ["Si", 0.2514, 0.2486, 0.2554], ["Si", 0.9986, 0.5014, 0.2554], ["Si", 0.2514, 0.7486, 0.2554], ["Si", 0.4986, 0.0014, 0.2554], ["Si", 0.7514, 0.2486, 0.2554], ["Si", 0.4986, 0.5014, 0.2554], ["Si", 0.7514, 0.7486, 0.2554], ["Ge", 0.1236, 0.3736, 0.213], ["Si", 0.3764, 0.1264, 0.213], ["Ge", 0.1236, 0.8736, 0.213], ["Si", 0.3764, 0.6264, 0.213], ["Ge", 0.6236, 0.3736, 0.213], ["Si", 0.8764, 0.1264, 0.213], ["Ge", 0.6236, 0.8736, 0.213], ["Si", 0.8764, 0.6264, 0.213], ["Si", 0.9986, 0.2486, 0.1696], ["Ge", 0.2514, 0.0014, 0.1696], ["Si", 0.9986, 0.7486, 0.1696], ["Ge", 0.2514, 0.5014, 0.1696], ["Si", 0.4986, 0.2486, 0.1696], ["Ge", 0.7514, 0.0014, 0.1696], ["Si", 0.4986, 0.7486, 0.1696], ["Ge", 0.7514, 0.5014, 0.1696], ["Si", 0.1236, 0.1264, 0.1272], ["Si", 0.3764, 0.3736, 0.1272], ["Si", 0.1236, 0.6264, 0.1272], ["Si", 0.3764, 0.8736, 0.1272], ["Si", 0.6236, 0.1264, 0.1272], ["Si", 0.8764, 0.3736, 0.1272], ["Si", 0.6236, 0.6264, 0.1272], ["Si", 0.8764, 0.8736, 0.1272], ["Si", 0.0008, 0.9938, 0.0858], ["Si", 0.2467, 0.2563, 0.0857], ["Si", 0.996, 0.5011, 0.0824], ["Si", 0.2515, 0.7499, 0.0863], ["Si", 0.4998, 0.9964, 0.0859], ["Si", 0.7532, 0.2488, 0.0844], ["Si", 0.5009, 0.4937, 0.086], ["Si", 0.749, 0.7527, 0.0845], ["Ge", 0.1115, 0.3611, 0.0367], ["Si", 0.375, 0.128, 0.049], ["Ge", 0.1288, 0.8708, 0.0419], ["Si", 0.3747, 0.6216, 0.0469], ["Ge", 0.6189, 0.3658, 0.0406], ["Si", 0.8836, 0.1219, 0.0436], ["Ge", 0.6104, 0.8629, 0.0396], ["Si", 0.8829, 0.6445, 0.0409], ["Si", 0.0461, 0.1739, 0.9968], ["Ge", 0.2283, 0.0344, 0.0044], ["Si", 0.0189, 0.7569, 0.9909], ["Ge", 0.2295, 0.5216, 0.0021], ["Si", 0.4998, 0.2203, 0.9984], ["Ge", 0.723, 0.0247, 0.0038], ["Si", 0.503, 0.7059, 0.9969], ["Ge", 0.7378, 0.5226, 0.0042], ["O", 0.037, 0.4128, 0.9206], ["O", 0.0024, 0.5231, 0.4773], ["O", 0.2437, 0.1992, 0.4672], ["Al", 0.8955, 0.4163, 0.5027], ["O", 0.2558, 0.7192, 0.8099], ["O", 0.8153, 0.4729, 0.9612], ["O", 0.5233, 0.9961, 0.4756], ["Al", 0.0841, 0.6775, 0.4938], ["O", 0.7942, 0.6147, 0.7837], ["Al", 0.3398, 0.1374, 0.9276], ["O", 0.6839, 0.8993, 0.5739], ["O", 0.046, 0.2138, 0.6155], ["O", 0.7605, 0.4183, 0.8821], ["Al", 0.7054, 0.5307, 0.6856], ["Al", 0.5887, 0.5058, 0.8698], ["Al", 0.3938, 0.8754, 0.9346], ["O", 0.232, 0.4427, 0.7797], ["O", 0.9064, 0.9964, 0.8802], ["Al", 0.7478, 0.2686, 0.644], ["O", 0.1482, 0.1304, 0.5465], ["O", 0.6157, 0.6171, 0.9845], ["Al", 0.2993, 0.7828, 0.7105], ["Al", 0.4452, 0.5264, 0.7208], ["Al", 0.6784, 0.5104, 0.7762], ["Al", 0.0114, 0.8275, 0.5656], ["Al", 0.5829, 0.7674, 0.5628], ["O", 0.7849, 0.773, 0.8896], ["Al", 0.8851, 0.4815, 0.914], ["Al", 0.1661, 0.3256, 0.7532], ["O", 0.3451, 0.0524, 0.6039], ["N", 0.1387, 0.6648, 0.4397], ["Al", 0.9272, 0.0037, 0.9351], ["N", 0.4076, 0.2582, 0.9603], ["O", 0.5447, 0.7675, 0.6165], ["Al", 0.2537, 0.5132, 0.6764], ["O", 0.7339, 0.3601, 0.5952], ["O", 0.2051, 0.5927, 0.6315], ["Al", 0.8941, 0.3735, 0.732], ["Al", 0.2354, 0.0056, 0.5713], ["Al", 0.8658, 0.1324, 0.698], ["O", 0.7111, 0.1415, 0.6797], ["O", 0.2721, 0.1905, 0.7563], ["Al", 0.1543, 0.752, 0.6285], ["Al", 0.1838, 0.0828, 0.4949], ["O", 0.2355, 0.2512, 0.9048], ["Al", 0.9938, 0.9474, 0.8359], ["Al", 0.4512, 0.9758, 0.8564], ["O", 0.5502, 0.6583, 0.8859], ["Al", 0.4227, 0.2177, 0.7375], ["Al", 0.6372, 0.0911, 0.4938], ["O", 0.6752, 0.6275, 0.5512], ["Al", 0.3865, 0.6069, 0.9173], ["N", 0.2982, 0.9988, 0.9547], ["Al", 0.9727, 0.1963, 0.8087], ["O", 0.777, 0.584, 0.6362], ["Al", 0.6588, 0.8846, 0.6289], ["O", 0.4604, 0.0911, 0.8944], ["O", 0.0392, 0.685, 0.5907], ["N", 0.6046, 0.5907, 0.7268], ["Al", 0.6167, 0.0588, 0.9266], ["O", 0.1415, 0.41, 0.5662], ["O", 0.9278, 0.9654, 0.5789], ["Al", 0.95, 0.0778, 0.6178], ["Al", 0.2216, 0.0381, 0.7781], ["N", 0.3472, 0.8421, 0.448], ["Al", 0.938, 0.7698, 0.9001], ["O", 0.6494, 0.1978, 0.455], ["Al", 0.4961, 0.3385, 0.6695], ["O", 0.6592, 0.8996, 0.7353], ["Al", 0.9292, 0.6012, 0.6569], ["Al", 0.5691, 0.7594, 0.7391], ["Al", 0.7124, 0.203, 0.7701], ["O", 0.1602, 0.3796, 0.6899], ["N", 0.8027, 0.0358, 0.5053], ["O", 0.87, 0.5436, 0.7069], ["O", 0.3562, 0.9895, 0.8127], ["O", 0.8032, 0.1363, 0.6072], ["O", 0.999, 0.4748, 0.6329], ["O", 0.558, 0.8999, 0.9263], ["O", 0.9756, 0.6149, 0.9046], ["N", 0.0053, 0.2954, 0.7631], ["O", 0.1049, 0.6341, 0.9777], ["Al", 0.6066, 0.5106, 0.5069], ["O", 0.4626, 0.7848, 0.6996], ["Al", 0.3309, 0.8136, 0.506], ["O", 0.7732, 0.9958, 0.952], ["O", 0.8934, 0.8176, 0.7336], ["O", 0.5153, 0.5536, 0.4665], ["O", 0.4519, 0.4587, 0.8976], ["O", 0.3765, 0.3782, 0.4364], ["O", 0.0617, 0.8189, 0.8615], ["Al", 0.8009, 0.923, 0.7614], ["O", 0.634, 0.1445, 0.5462], ["O", 0.9575, 0.274, 0.5273], ["O", 0.8133, 0.0785, 0.7448], ["Al", 0.4408, 0.8425, 0.6503], ["N", 0.9518, 0.7686, 0.5163], ["O", 0.5287, 0.2496, 0.6183], ["O", 0.6528, 0.3861, 0.6703], ["N", 0.2592, 0.9021, 0.7454], ["N", 0.4063, 0.726, 0.9578], ["O", 0.1449, 0.8855, 0.592], ["O", 0.0171, 0.7406, 0.6649], ["O", 0.264, 0.9617, 0.5184], ["Al", 0.0683, 0.2597, 0.9069], ["O", 0.3484, 0.8591, 0.8798], ["Al", 0.2179, 0.7665, 0.8605], ["O", 0.057, 0.6275, 0.7609], ["O", 0.7854, 0.8431, 0.6549], ["Al", 0.0813, 0.2678, 0.5637], ["Al", 0.206, 0.5969, 0.7725], ["Al", 0.6031, 0.2866, 0.5708], ["Al", 0.4539, 0.1117, 0.6358], ["Al", 0.8156, 0.6442, 0.5125], ["O", 0.842, 0.9208, 0.8124], ["O", 0.9544, 0.0195, 0.6703], ["Al", 0.6125, 0.0358, 0.7057], ["N", 0.0766, 0.0603, 0.8066], ["O", 0.7448, 0.3611, 0.7548], ["N", 0.2947, 0.6136, 0.7217], ["N", 0.7905, 0.1747, 0.818], ["O", 0.4904, 0.7715, 0.7841], ["Al", 0.0988, 0.5343, 0.5938], ["O", 0.2348, 0.6412, 0.8926], ["O", 0.6133, 0.9347, 0.8516], ["Al", 0.1233, 0.5581, 0.9246], ["O", 0.5675, 0.1407, 0.749], ["N", 0.0078, 0.152, 0.9464], ["N", 0.6025, 0.1189, 0.9811], ["Al", 0.7654, 0.0395, 0.5632], ["Al", 0.345, 0.3672, 0.9259], ["O", 0.4672, 0.3687, 0.7309], ["O", 0.281, 0.8147, 0.6552], ["O", 0.886, 0.8906, 0.4353], ["O", 0.557, 0.3979, 0.5381], ["O", 0.5935, 0.4721, 0.8183], ["Al", 0.7603, 0.025, 0.85], ["O", 0.8865, 0.5225, 0.5493], ["O", 0.9654, 0.2554, 0.8633], ["Al", 0.7652, 0.5152, 0.5859], ["O", 0.0339, 0.0616, 0.4674], ["Al", 0.9184, 0.86, 0.6812], ["O", 0.4604, 0.7831, 0.5329], ["Al", 0.7946, 0.2627, 0.867], ["Al", 0.9112, 0.6607, 0.7536], ["Al", 0.0379, 0.3314, 0.6563], ["O", 0.7101, 0.1403, 0.8909], ["Al", 0.6326, 0.7989, 0.8886], ["O", 0.2109, 0.7176, 0.5206], ["Al", 0.8467, 0.8777, 0.4905], ["N", 0.8942, 0.2883, 0.6802], ["N", 0.9826, 0.8451, 0.9502], ["Al", 0.9112, 0.1586, 0.491], ["N", 0.2717, 0.4963, 0.949], ["O", 0.7586, 0.4979, 0.4887], ["Al", 0.3508, 0.8393, 0.7879], ["N", 0.7414, 0.7529, 0.476], ["N", 0.542, 0.9807, 0.6556], ["O", 0.8647, 0.2909, 0.4605], ["O", 0.4079, 0.4725, 0.666], ["O", 0.4236, 0.1936, 0.6826]]}, "definitions": "The barrier for holes is the channel's valence edge less the insulator's, and that for electrons is the insulator's conduction edge less the channel's. By our own rule, the glass's valence edge passes over one filled level for every 20 anions, which in oxides usually puts it 0.2 to 0.7 eV under the highest, and with nitrogen can put it further. Its conduction edge passes over up to as many empty levels that are spread over fewer than ten atoms.", "notes_on_the_results": {"why_null": "On silicon, melts by this potential put the conduction edges of Al₂O₃, AlN and ZrO₂ 0.9 to 1.7 eV below those from internal photoemission. Si₃Ge wasn't compared, but its faces are mostly silicon, so its barriers are left null too where the cations are mostly Al or mostly Zr."}, "run_times": ["r²SCAN and HSE06 on the channel's crystal in our DFT code (8 atoms): 120 s on 16 vCPUs (Intel Xeon).", "melt, quench and vibrations of the glass with PET-MAD, 6 runs (130 atoms): 1,934 to 3,005 s each on 4 vCPUs (AMD EPYC).", "r²SCAN relaxation of the glass in our DFT code, 6 runs (130 atoms): 76 to 394 s each on 16 vCPUs (AMD EPYC, Intel Xeon).", "levels of the glass in our DFT code, once with HSE06 and twice with dielectric-dependent PBE0, 6 runs (130 atoms): 138 to 437 s each on 16 vCPUs (AMD EPYC, Intel Xeon).", "melt and quench of the insulator on the channel with PET-MAD, 10 runs (249 atoms): 791 to 1,644 s each on 16 vCPUs (AMD EPYC, Intel Xeon).", "r²SCAN relaxation of the stack in our DFT code, 10 runs (249 atoms): 102 to 344 s each on 16 vCPUs (AMD EPYC, Intel Xeon)."]}